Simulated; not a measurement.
{"reaction": "NFCl2 → NFCl + Cl", "what": "Loss of Cl from dichlorofluoroamine as a radical, in the gas", "about": "Each species is calculated as one uncharged molecule in vacuum, in its lowest form found, whatever its form in a real solid, liquid or vapour. Molecules are chosen to fill series, and some have never been made.", "series": ["Loss of Cl from MFCl2 as a radical, in the gas", "Loss of Cl from NCl2Z as a radical, in the gas", "Loss of Cl from NClₙF₃₋ₙ as a radical, in the gas"], "method": {"program": "The DFT code, in Gaussian basis sets, with all electrons and scalar relativity (X2C).", "structures": "Shapes, conformers and spins were searched with the learned potential OrbMol-v2. The lowest few of each spin were then relaxed in PBE0-D3(BJ), which also gave the harmonic vibrations. That used x2c-TZVPPall on C and H, and the energies' basis on other atoms.", "energies": "Single points on those structures, each with a search for lower electronic states, in x2c-TZVPPall (quadruple zeta from K on) with added diffuse functions, and with no counterpoise correction. Open shells are unrestricted, and so is a singlet where that lowers it. Each species has the spin that is lowest in ωB97M-V, which is the main method. ωB97M(2) is a double hybrid.", "CCSD(T)": "On restricted Hartree–Fock orbitals, in x2c-TZVPPall, plus MP2's change on going to x2c-QZVPPall with added diffuse functions. Hf to Hg instead have cc-pwCVTZ-PP and cc-pwCVQZ-PP, with core potentials. The valence is correlated, with any shells just under it, and the rest is frozen. It isn't extrapolated to a complete basis.", "thermal_terms": "An ideal gas at 1 bar, of rigid rotors with PBE0-D3(BJ)'s unscaled harmonic vibrations. The entropy of modes under about 100 cm⁻¹ is damped by Grimme's formula. Only one conformer counts, so entropies and free energies of floppy molecules are rough. All the methods share these terms, and the spin–orbit shift.", "charges_and_bond_orders": "Intrinsic charges and spin populations come from the DFT code's own form of intrinsic atomic orbitals, and bond orders are Wiberg–Mayer indices in similar orbitals.", "spin_orbit_coupling": "Only degenerate radicals' first-order lowering is counted, from their PBE0 orbitals, or for a free atom from the DFT code's built-in PBE atom."}, "check_against_measurements": "This reaction counts as unchecked, as the check had too few cases like it. On 36 measured main-group bond enthalpies (nearly all to H, halogens or alkyls, and none of them to Ga or In), ωB97M-V is off by a mean of 10 kJ/mol (3.1%), and passes the marks that were set beforehand.", "check_of_the_search": "Of 139 random reactions that were searched again, with 2.5 times the effort and other random starts, 0 of 263 species and 2 of 32 saddles came out over 4 kJ/mol lower. The largest fall in a barrier was 41 kJ/mol (13%). The reaction enthalpies moved by a mean of 0.1 kJ/mol (0.04%). That leaves out 1 whose repeat hadn't ended.", "products_less_reactants": {"enthalpy_at_298_K_kJ_per_mol": {"ωB97M-V": 151.1, "PBE0-D3(BJ)": 141.5, "r²SCAN-D4": 140.0, "ωB97M(2)": 148.8, "CCSD(T)": 147.2}, "agreement": "The 5 values agree on its sign. They span 11 kJ/mol, or 7% of ωB97M-V's.", "its_parts_kJ_per_mol": {"ωB97M-V electronic energy": 157.9, "spin–orbit shift": -3.7, "PBE0-D3(BJ) zero-point energy": -6.9, "heating to 298 K": 3.8}, "PBE0-D3(BJ)_entropy_at_298_K_J_per_mol_K": 138, "ωB97M-V_Gibbs_energy_at_1_bar_kJ_per_mol": {"298 K": 110, "500 K": 82, "700 K": 54}, "D3(BJ)_dispersion's_part_of_PBE0's_value_kJ_per_mol": 4.1}, "the_broken_bond_in_PBE0-D3(BJ)": {"ligand": "Cl", "distances_Å": {"N–Cl": 1.744}, "bond_order": 1.0, "relaxed_force_constant_N_per_m": 238, "ligand's_intrinsic_charge_e": 0.1, "ligand's_Bader_charge_e": 0.1, "electronic_energy_to_part_the_unrelaxed_fragments_kJ_per_mol": 154, "their_relaxation_afterwards_kJ_per_mol": {"the rest": -6, "the ligand": 0}}, "ceilings_on_the_rate": {"method": "A rough ceiling, as no path was searched: the equilibrium constant, times the rate at which the two products would rejoin if every collision of hard spheres 5 Å across did so, and at most kT/h. A barrier to rejoining, a change of spin or the need to line up makes the real rate lower, perhaps by powers of ten. It's the forward rate alone, in the high-pressure limit, so a small molecule at a reactor's pressure can be far slower, and a surface far faster. The rates aren't checked against measurements, and an error of 10 kJ/mol changes one 8-fold at 300 °C. The methods share their entropies, whose error can be tenfold too, and isn't in the spread.", "200 °C": {"log10_of_the_rate_per_s": {"ωB97M-V": 0.4, "PBE0-D3(BJ)": 1.5, "r²SCAN-D4": 1.7, "ωB97M(2)": 0.7, "CCSD(T)": 0.9}, "spread_across_methods_in_powers_of_ten": 1.2, "in_ωB97M-V": {"set_by": "the products' parting", "ΔH_kJ_per_mol": 151, "log10_of_the_prefactor_of_exp(−ΔH/RT)_per_s": 17.1}}, "300 °C": {"log10_of_the_rate_per_s": {"ωB97M-V": 3.3, "PBE0-D3(BJ)": 4.2, "r²SCAN-D4": 4.3, "ωB97M(2)": 3.5, "CCSD(T)": 3.7}, "spread_across_methods_in_powers_of_ten": 1.0, "in_ωB97M-V": {"set_by": "the products' parting", "ΔH_kJ_per_mol": 151, "log10_of_the_prefactor_of_exp(−ΔH/RT)_per_s": 17.1}}, "400 °C": {"log10_of_the_rate_per_s": {"ωB97M-V": 5.3, "PBE0-D3(BJ)": 6.1, "r²SCAN-D4": 6.2, "ωB97M(2)": 5.5, "CCSD(T)": 5.6}, "spread_across_methods_in_powers_of_ten": 0.9, "in_ωB97M-V": {"set_by": "the products' parting", "ΔH_kJ_per_mol": 151, "log10_of_the_prefactor_of_exp(−ΔH/RT)_per_s": 17.1}}}, "species": [{"species": "NFCl2", "name": "dichlorofluoroamine", "formula": "Cl2FN", "spin": "singlet", "starts_relaxed": {"by the learned potential": 16, "by DFT, until clearly higher": 3}, "in_PBE0-D3(BJ)": {"bonds_to_the_centre": [{"ligand": "F", "count": 1, "distances_Å": {"N–F": 1.387}, "bond_order": 0.92, "relaxed_force_constant_N_per_m": 377, "ligand's_intrinsic_charge_e": -0.2}, {"ligand": "Cl", "count": 2, "distances_Å": {"N–Cl": 1.744}, "bond_order": 1.0, "relaxed_force_constant_N_per_m": 238, "ligand's_intrinsic_charge_e": 0.1}], "angles_degrees": {"Cl–N–Cl": [108], "Cl–N–F": [105]}, "centre's_charge_e": {"intrinsic": 0.0, "Bader": 0.12}, "dipole_moment_D": 0.71, "highest_filled_level_eV": -8.66, "orbital_gap_eV": 5.98, "zero_point_energy_kJ_per_mol": 20.1, "entropy_at_298_K_J_per_mol_K": 294, "strongest_harmonic_infrared_bands_[cm⁻¹,km/mol]": [[284, 1], [359, 2], [638, 22], [727, 121], [900, 122]], "atoms_Å": "N 0.000 0.000 0.000; F 1.098 -0.685 -0.498; Cl 0.527 1.659 0.099; Cl -0.198 -0.610 1.621"}}, {"species": "NFCl", "name": "chlorofluoronitrogen", "formula": "ClFN", "spin": "doublet", "⟨S²⟩_in_ωB97M-V": 0.755, "starts_relaxed": {"by the learned potential": 8, "by DFT, until clearly higher": 3}, "in_PBE0-D3(BJ)": {"bonds_to_the_centre": [{"ligand": "F", "count": 1, "distances_Å": {"N–F": 1.353}, "bond_order": 1.06, "relaxed_force_constant_N_per_m": 467, "ligand's_intrinsic_charge_e": -0.17}, {"ligand": "Cl", "count": 1, "distances_Å": {"N–Cl": 1.684}, "bond_order": 1.22, "relaxed_force_constant_N_per_m": 302, "ligand's_intrinsic_charge_e": 0.16}], "angles_degrees": {"Cl–N–F": [107]}, "centre's_charge_e": {"intrinsic": 0.01, "Bader": 0.2}, "centre's_intrinsic_spin_population": 0.81, "dipole_moment_D": 0.78, "highest_filled_level_eV": -8.3, "orbital_gap_eV": 4.98, "zero_point_energy_kJ_per_mol": 13.2, "entropy_at_298_K_J_per_mol_K": 266, "strongest_harmonic_infrared_bands_[cm⁻¹,km/mol]": [[434, 1], [759, 122], [1008, 155]], "atoms_Å": "N 0.000 0.000 0.000; F 0.776 -1.026 0.418; Cl -1.566 -0.328 0.527"}}, {"species": "Cl", "name": "chlorine atom", "formula": "Cl", "smiles": "[Cl]", "spin": "doublet", "⟨S²⟩_in_ωB97M-V": 0.752}], "run_times": ["search over shapes, conformers and spins, with the learned potential OrbMol-v2, 2 runs (3 to 4 atoms): 13 to 24 s each on 4 vCPUs (AMD EPYC).", "PBE0-D3(BJ) relaxations and vibrations, in the DFT code, 3 runs (1 to 4 atoms): 5 to 82 s each on 4 vCPUs (AMD EPYC, Intel Xeon).", "single points in four functionals, with PBE0's charges and bond orders, in the DFT code, 3 runs (1 to 4 atoms): 7 to 31 s each on 4 vCPUs (AMD EPYC, Intel Xeon).", "CCSD(T) in a triple-zeta basis, and MP2 in a quadruple-zeta one, in the DFT code, 3 runs (1 to 4 atoms): 4 to 22 s each on 4 vCPUs (AMD EPYC).", "PBE0-D3(BJ) single points of the two unrelaxed fragments, in the DFT code (3 atoms): 5 s on 4 vCPUs (AMD EPYC)."]}